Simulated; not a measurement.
{"formula": "MgTiIrAl", "space_group": "F-43m", "property": "elastic stiffness", "method": {"name": "r²SCAN, from the stresses under strains of about 1% with the atoms relaxed, at 0 K", "program": "dft", "known_error": "In our tests of r²SCAN on semiconductors and insulators without moments, the bulk modulus was typically 6% from the measured one (167 crystals), and the shear modulus 4%, mostly too high (57)."}, "notes": ["The constants are the independent ones, in Voigt's notation.", "The first three moduli are a polycrystal's, as Hill's means of Reuss's and Voigt's bounds, and they give the sound speeds and the Debye temperature. The hydrostatic bulk modulus is a single crystal's, in the limit of zero pressure. The minimum conductivity is Cahill's estimate of what vibrations alone would carry in the same solid fully disordered, at high temperature, and isn't the crystal's.", "An elastically stable crystal can still have unstable vibrations.", "The values leave out spin–orbit coupling.", "The remaining notes are on the crystal's structure and ground state.", "In an intermetallic compound, boride, carbide or silicide of a transition metal, the gap in r²SCAN can be too wide as well as too narrow."], "structure": {"cell": {"a": 6.215}, "sites": [["Mg", "4a", 0, 0, 0], ["Ti", "4c", 0.25, 0.25, 0.25], ["Ir", "4b", 0.5, 0.5, 0.5], ["Al", "4d", 0.75, 0.75, 0.75]], "relaxed_in": "r²SCAN", "starting_structure": "a calculated one from the Open Quantum Materials Database"}, "values": {"bulk_modulus_GPa": 161, "shear_modulus_GPa": 80.0, "young_modulus_GPa": 206, "poisson_ratio": 0.29, "elastically_stable": true, "elastic_constants_GPa": {"C11": 216, "C12": 133, "C44": 124}, "density_g_per_cm3": 8.06, "hydrostatic_bulk_modulus_GPa": 161, "bulk_modulus_bounds_GPa": [161, 161], "shear_modulus_bounds_GPa": [68.9, 91.1], "universal_anisotropy_index": 1.6, "bulk_over_shear_modulus": 2.01, "young_moduli_along_x_y_z_GPa": [114, 114, 114], "linear_compressibilities_along_x_y_z_per_TPa": [2.08, 2.08, 2.08], "longitudinal_sound_speed_km_per_s": 5.76, "transverse_sound_speed_km_per_s": 3.15, "mean_sound_speed_km_per_s": 3.51, "debye_temperature_K": 424, "minimum_lattice_thermal_conductivity_W_per_m_K": 1.1}, "ground_state": {"method": "r²SCAN", "program": "dft", "energy_above_hull_meV_per_atom": 7, "magnetic_order": "none"}, "run_times": {"this_property": ["r²SCAN relaxation in a fixed cell for the elastic constants, 2 runs (4 atoms, 7×7×7 k-mesh, 4 steps): 17 to 18 s each on 4 vCPUs (AMD EPYC)."]}}